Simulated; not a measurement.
{"formula": "KVCl2F", "space_group": "P4/mmm", "property": "altermagnetism and spin splitting", "method": {"name": "r²SCAN+U (U = 1 eV on V)", "program": "dft", "known_error": "Its classing of a given order agreed with a second analysis for all 137 antiferromagnets in our tests, so it is as sure as the calculated order and structure."}, "notes": ["The remaining notes are on the crystal's structure and ground state.", "In our tests on five chlorides and bromides, the gap in r²SCAN with a U was up to 1.5 eV too narrow. We have tested no fluoride, whose gap may be several eV too narrow.", "r²SCAN+U can choose the wrong magnetic order, or give one to a crystal that really has none."], "structure": {"cell": {"a": 5.056, "c": 4.089}, "sites": [["K", "1a", 0, 0, 0], ["V", "1d", 0.5, 0.5, 0.5], ["Cl", "2e", 0, 0.5, 0.5], ["F", "1c", 0.5, 0.5, 0]], "relaxed_in": "r²SCAN+U (U = 1 eV on V)", "starting_structure": "a calculated one from the Alexandria database"}, "values": {"is_altermagnet": false, "largest_spin_moment_within_a_sphere_μB": 2.21}, "ground_state": {"method": "r²SCAN+U", "program": "dft", "energy_above_hull_meV_per_atom": 40, "magnetic_order": "antiferromagnetic"}, "notes_on_the_results": {"notes": ["In the calculated order, spins are opposed in all of the V–V pairs at 4.09 Å and in all at 5.06 Å. The real crystal's pattern can be another.", "It isn't an altermagnet, since a translation takes one spin's atoms to the other's, which makes the two spins' bands the same at every k-point. None of the orders that were searched is one."]}}